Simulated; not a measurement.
{"formula": "C11H8Cl2N2OZn", "space_group": "C2/c", "property": "band gap under pressure", "method": {"name": "r²SCAN+rVV10, from cells of slightly less and more volume with the shape and atoms relaxed, at 0 K", "program": "dft", "known_error": "In our tests of r²SCAN on nine mostly stiff crystals without moments, the gap's dE/d ln V was on average 1.0 eV from the measured one and its dE/dP 7 meV per GPa, though a soft crystal's error per GPa can be many times that."}, "notes": ["Its molecules, chains or layers are only weakly bound to one another, so the modulus, and any slope per GPa, is rough.", "The remaining notes are on the crystal's structure and ground state.", "The gap in r²SCAN+rVV10 is typically 20 to 30% too narrow, by our tests."], "values": {"gap_slope_with_pressure_meV_per_GPa": -105, "gap_slope_with_log_volume_eV": 1.38, "least_direct_gap_slope_with_log_volume_eV": 1.38, "hydrostatic_bulk_modulus_GPa": 13.1}, "structure": {"cell": {"a": 9.552, "b": 15.36, "c": 7.836, "beta": 92.56}, "sites": [["N", "8f", 0.1002, 0.2081, 0.1022], ["H", "8f", 0.067, 0.2016, 0.5738], ["H", "8f", 0.1172, 0.4222, 0.8694], ["H", "8f", 0.2288, 0.2955, 0.7283], ["H", "8f", 0.2524, 0.0069, 0.884], ["Zn", "4e", 0, 0.296, 0.25], ["C", "4e", 0, 0.9473, 0.25], ["C", "8f", 0.0332, 0.1729, 0.965], ["C", "8f", 0.0849, 0.1002, 0.8836], ["C", "8f", 0.212, 0.0645, 0.9442], ["C", "8f", 0.2227, 0.1741, 0.159], ["C", "8f", 0.2169, 0.3969, 0.9182], ["O", "4e", 0, 0.0266, 0.25], ["Cl", "8f", 0.1498, 0.3658, 0.4244]], "relaxed_in": "r²SCAN+rVV10", "starting_structure": "a measured one from the Crystallography Open Database"}, "ground_state": {"method": "r²SCAN+rVV10", "program": "dft", "energy_above_hull_meV_per_atom": 247, "band_gap_eV": 3.0, "magnetic_order": "none"}, "notes_on_the_results": {"notes": ["With 2% less and more volume (steps of 0.02 in ln V), and the shape and atoms relaxed, the pressure changes by +0.28 and −0.24 GPa, which is a bulk modulus of 13.1 GPa. Each 1% of volume changes a by 0.77%, b by 0.20% and c by 0.04%, and the angles too.", "The r²SCAN+rVV10 gap changes by −29 meV when squeezed and by +27 meV when stretched, so dE/d ln V is 1.38 eV and dE/dP is −105.3 meV per GPa.", "The gap stays direct, so the least direct gap has nearly the same slope.", "The remaining notes are on the crystal's structure and ground state.", "Its volume ends 6% smaller than in the measured structure from which it began. The calculation leaves out thermal and zero-point expansion."]}, "run_times": {"this_property": ["r²SCAN+rVV10 relaxation in a fixed cell, 9 runs (50 atoms, 72 k-points): from 15 s (1 step) to 54 s (8 steps) on 16 vCPUs (AMD EPYC), summing to 5.2 min.", "r²SCAN+rVV10 single point with band energies, 3 runs (50 atoms, 3×3×3 k-mesh, bands at 35 k-points): 8 to 17 s each on 16 vCPUs (AMD EPYC), summing to 38 s.", "Together these used 94 vCPU-minutes."]}}